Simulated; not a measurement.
{"material": "amorphous Al₃₈Nb₁₁Te₅₁ oxide", "family": "optical oxide films and glasses", "design": {"base": "Te", "second": "Al", "second_percent": 38, "third": "Nb", "third_percent": 11, "fourth": null, "fourth_percent": 0}, "nominal_atomic_percent": {"Al": 13.26, "Nb": 3.84, "O": 65.1, "Te": 17.8}, "method": "The learned potential PET-MAD-S 1.6 cooled 6 melts of about 101 atoms (starting temperature 3100 to 3400 K) at 68 to 76 K/ps, with its pressure corrected to DFT's, to 45% of their starting temperature, and then to 300 K in a few ps. r²SCAN+rVV10 then relaxed each glass's atoms and volume at 0 K. Springs kept the hot anions from pairing. So fast a quench leaves more disorder than a real glass has, and the composition may really crystallise or unmix. VASP then calculated the cells in r²SCAN+rVV10 at one k-point, without spin. A cell counts as relaxed if no force is over 0.15 eV/Å. A learned potential proposes how the ions follow a strain or a field, and directions in which it slides are pinned. That can leave one cell's modulus a fifth too high. The moduli are Voigt's averages, an upper bound. Neighbours are counted within 1.32 times the cation's usual distance to its three nearest anions, and their means are over the cations. The mean bond length averages each kind of bond's median. The formation energy is from the elements' crystals and molecules, whose runs had their own cutoff and k-meshes, with no correction. The electrons' responses are plain r²SCAN's. The spectrum is of independent electrons on a finer mesh, with the empty bands raised by HSE06's shift. Tauc's line is fitted where α is 30,000 to 200,000 per cm, and no gap is given where it ends well below the cells' lowest transitions. The index is at 633 nm, from ε∞ in a finite field, with that spectrum's dispersion.", "check_against_measurements": {"summary": "Against measurements on dense films and bulk glasses of oxides and oxynitrides, this method's mean error, and its root-mean-square error in a change, were: density 1% low and 5% (45 cases); Young's modulus 18% low and 21% (29 cases); index 1% high and 3% (34 cases); dielectric constant κ 3% low and 37% (76 cases); Tauc gap 13% low and 23% (31 cases, and 1 with no value). Over amorphous materials of all sorts, they were 1% high and 2% for 50 bond lengths, and 1% high and 13% for 53 coordination numbers. No formation energy or thermal conductivity was compared.", "properties": {"density": {"bar": "met", "least_change_taken_as_resolved": "12%"}, "Young's modulus": {"bar": "missed, with an error in a change of 21% (23% among films), against a bar of 11% and 64% for predicting no change", "least_change_taken_as_resolved": "26%"}, "refractive index": {"bar": "missed, with an error in a change of 4.1% among films, against a bar of 3.5% and 19% for predicting no change", "least_change_taken_as_resolved": "7%"}, "dielectric constant κ": {"bar": "missed, with an error in a change of 37% (45% among films), against a bar of 15% and 90% for predicting no change", "least_change_taken_as_resolved": "57%"}, "Tauc gap": {"bar": "missed, with an error in a change of 23%, against a bar of 9% and 39% for predicting no change", "least_change_taken_as_resolved": "26%"}, "mean bond length": {"bar": "missed, with an error in a change of 2.7% among films, against a bar of 2% and 22% for predicting no change", "least_change_taken_as_resolved": "4%"}, "mean coordination number": {"bar": "missed, with an error in a change of 13% (15% among films), against a bar of 10% and 69% for predicting no change", "least_change_taken_as_resolved": "17%"}}}, "density_g_per_cm3": {"mean": 4.686, "standard_error": 0.055, "cells": 6}, "youngs_modulus_gpa": {"mean": 67.299, "standard_error": 3.225, "cells": 6}, "refractive_index": {"mean": 1.999, "standard_error": 0.014, "cells": 4}, "static_dielectric_constant": {"mean": 14.793, "standard_error": 0.255, "cells": 4}, "tauc_gap_ev": {"mean": 3.808, "standard_error": 0.12, "cells": 4}, "mean_coordination": {"mean": 4.377, "standard_error": 0.046, "cells": 6}, "mean_bond_length_angstrom": {"mean": 1.89, "standard_error": 0.005, "cells": 6}, "formation_energy_ev_per_atom": {"mean": -2.039, "standard_error": 0.016, "cells": 6}, "reuss_lower_bound_on_youngs_modulus_gpa": 57.519, "neighbours": {"Al": {"O": {"number": 4.728, "median_distance_angstrom": 1.81}}, "Nb": {"O": {"number": 5.652, "median_distance_angstrom": 1.984}}, "O": {"Al": {"number": 0.97, "median_distance_angstrom": 1.81}, "Nb": {"number": 0.329, "median_distance_angstrom": 1.984}, "Te": {"number": 1.051, "median_distance_angstrom": 1.934}}, "Te": {"O": {"number": 3.843, "median_distance_angstrom": 1.934}}}, "spectrum": {"note": "Near and below the gap it includes the defect states that so fast a quench leaves.", "photon_energy_ev": [2.8, 3.3, 3.8, 4.3, 4.8, 5.3, 5.8, 6.3, 6.8], "epsilon_2": [0.0, 0.005, 0.048, 0.345, 0.984, 2.133, 3.274, 4.237, 4.63]}, "notes_on_the_results": {"remarks": ["HSE06's highest filled and lowest empty levels at Γ, which may be a defect's, lie 4.07, 3.41, 3.93, 3.95 eV apart in the cells. It puts the six levels on each side of the gap 0.95 eV further apart, on average, than r²SCAN does.", "Tauc's line is fitted to the cells' mean r²SCAN spectrum of independent electrons, raised by that much, where α is 30,000 to 200,000 cm⁻¹. α first reaches 10,000 cm⁻¹ at 4.00 eV and 100,000 cm⁻¹ at 4.85 eV.", "The cells' own indices are 2.023, 2.020, 1.990, 1.963, and those cells' mean density is 4.729 g/cm³."]}, "run_times": ["melt and quench on the learned potential PET-MAD-S 1.6 (with VASP's single points, to correct its pressure), 6 runs (97 to 103 atoms): 7,040 to 8,413 s each on 4 vCPUs (AMD EPYC).", "r²SCAN+rVV10 relaxation in VASP, 6 runs (97 to 103 atoms): 394 to 652 s each on 16 vCPUs (AMD EPYC, Intel Xeon).", "r²SCAN response to a field in VASP, 4 runs (98 to 103 atoms): 897 to 2,662 s each on 16 vCPUs (AMD EPYC, Intel Xeon).", "r²SCAN+rVV10 force constants in VASP, 4 runs (98 to 103 atoms): 694 to 852 s each on 16 vCPUs (AMD EPYC).", "r²SCAN+rVV10 elastic constants in VASP, 6 runs (97 to 103 atoms): 616 to 1,118 s each on 16 vCPUs (AMD EPYC, Intel Xeon).", "HSE06 levels in VASP, 4 runs (98 to 103 atoms): 165 to 258 s each on 16 vCPUs (AMD EPYC, Intel Xeon).", "r²SCAN optical spectrum in VASP, 4 runs (98 to 103 atoms): 518 to 985 s each on 16 vCPUs (AMD EPYC, Intel Xeon)."]}